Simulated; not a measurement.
{"formula": "Mg2CdSe3", "space_group": "Cc", "property": "point defect", "of": {"defect": "Se vacancy", "site": ["Se", "4a", 0.3707, 0.0874, 0.1184]}, "method": {"name": "DD-RSH-CAM supercell at one k-point, with the atoms held where r²SCAN+rVV10 left them after a search in PBEsol, and corrected for its size", "program": "VASP 6.6.1, with our DFT code for the band gap and the permittivities, and pydefect 0.10.1 for the correction", "known_error": "Seven anion vacancies' levels were 0.2 eV from measured ones on average."}, "notes": ["The remaining notes are on the crystal's structure and ground state.", "The gap in r²SCAN+rVV10 is typically 20 to 30% too narrow, by our tests."], "caution": "Some of these results are doubtful; see the notes after them.", "values": {"host_band_gap_eV": 3.67, "stable_charges": [2, 0], "transition_levels": [{"charges": "+2/0", "above_valence_band_eV": 2.16, "below_conduction_band_eV": 1.51}]}, "structure": {"cell": {"a": 7.327, "b": 12.691, "c": 7.33, "beta": 109.48}, "sites": [["Mg", "4a", 0, 0.0828, 0], ["Mg", "4a", 0.0017, 0.2488, 0.5], ["Cd", "4a", 0.0019, 0.415, 0.001], ["Se", "4a", 0.3707, 0.0874, 0.1184], ["Se", "4a", 0.373, 0.2552, 0.6287], ["Se", "4a", 0.385, 0.4168, 0.129]], "relaxed_in": "r²SCAN+rVV10", "starting_structure": "a calculated one from the Alexandria database"}, "ground_state": {"method": "r²SCAN+rVV10", "program": "our DFT code", "energy_above_hull_meV_per_atom": 17, "magnetic_order": "none"}, "notes_on_the_results": {"notes": ["Charges from +2 to −2 were calculated, in a supercell of 48 atoms whose images lie 11.2 Å apart. There, at one mean-value k-point, away from Γ, VASP relaxed 15 defect structures with PBEsol, and then, with r²SCAN+rVV10, the best at each charge that the defect held. A relaxation stops, often at its first step in the second functional, once it is predicted to gain under 4 meV more in the first or 8 meV in the second, and that gain is counted. One that runs out of steps may have up to 50 meV left. The size correction (after Kumagai and Oba) uses a static permittivity of 7.5. Of three sites it is on the one that is lowest at a charge of +2, by 0.21 and 0.22 eV in PBEsol. Its other charges were started only there, and on another site its levels may differ.", "VASP then ran DD-RSH-CAM on five of the defect's structures and on the perfect cell, with the atoms held. Those are the states that were stable in r²SCAN or might become so, and the hybrid hasn't tested any other charge. The valence-band top is the perfect cell's highest level, moved by r²SCAN's step from its k-point to the true top, and the gap of 3.7 eV is DD-RSH-CAM's by our DFT code. DD-RSH-CAM's share of exact exchange falls from 100% at short range to 21% at long range, which is the inverse of the crystal's electronic permittivity, and is half way between at 0.4 Å.", "As the Fermi level rises through the gap, the defect's charge goes from +2 to 0. (+2/0) lies 2.16 eV above the valence-band top and 1.51 eV below the conduction-band bottom. It takes more than one electron at once (negative U), and there the charge +1 lies 0.33 eV higher. No negative state was found to be stable in the gap (though the crossing (0/−1) lies only 0.01 eV inside the conduction band).", "Counting from the valence-band top, the study from r²SCAN+rVV10's energies, in HSE06's gap of 2.9 eV, has (+2/0) at 1.40 eV. That puts (+2/0) 1.49 eV below HSE06's conduction-band bottom.", "At a charge of +2, its 2 nearest Mg (at first 2.56 Å away) move about 0.6 Å outwards, and its 2 nearest Cd (at first 2.64 Å away) move about 0.65 Å outwards. At a charge of 0, its 2 nearest Mg (at first 2.56 Å away) move by under 0.05 Å on average, and its 2 nearest Cd (at first 2.64 Å away) move about 0.7 Å inwards."]}, "run_times": {"this_property": ["Our DFT code, r²SCAN DFPT permittivity and Born charges with their ground state (12 atoms, 60 k-points, further k-points of its own for the field's response): 6.3 min on 4 vCPUs (Intel Xeon Platinum 8259CL).", "Our DFT code, RPA@r²SCAN dielectric matrix at one q-point with its ground state (12 atoms, 3 k-points, 1,340 empty bands, 150 eV screening cutoff): 58 s on 16 vCPUs (AMD EPYC).", "Our DFT code, DD-RSH-CAM single point (12 atoms, 36 k-points): 2.0 min on 16 vCPUs (AMD EPYC).", "Our DFT code, DD-RSH-CAM's screened stand-in single point with band energies (12 atoms, 36 k-points, bands at 1 k-point): 3.0 min on 16 vCPUs (AMD EPYC).", "Our DFT code, r²SCAN single point, 2 runs (12 atoms): 19 s (36 k-points) and 56 s (5×5×5 k-mesh) on 4 vCPUs (Intel Xeon).", "Our DFT code, r²SCAN single point with band energies, 2 runs (12 atoms, 36 k-points): 28 s (bands at 13 k-points) and 73 s (bands at 78 k-points) on 4 vCPUs (Intel Xeon).", "Our DFT code, HSE06 single point with band energies (12 atoms, 36 k-points, bands at 1 k-point): 2.1 min on 16 vCPUs (AMD EPYC).", "Our DFT code, r²SCAN single point with band energies (12 atoms, 4×4×4 k-mesh, bands at 4 k-points): 20 s on 4 vCPUs (AMD EPYC).", "Our DFT code, r²SCAN DFPT Γ-point phonons, permittivity and Born charges with their ground state (12 atoms, 60 k-points, further k-points of its own for the field's response): 1.8 min on 16 vCPUs (AMD EPYC).", "pydefect, finite-size charge corrections, 20 runs: 2 to 3 s each on 4 vCPUs (AMD EPYC), summing to 43 s.", "Its runs, timed or not, include those on the perfect crystal, and the semilocal search for the defect's structures."]}}